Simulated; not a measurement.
{"formula": "Tl3La2AcSe6", "space_group": "C2/m", "property": "electric field gradients and quadrupole couplings", "method": {"name": "r²SCAN+rVV10", "program": "dft", "known_error": "In our tests on 74 crystals, 83 quadrupole couplings of various elements lay typically 10% from the measured ones, and within 25% four times in five, though small ones can be far off."}, "notes": ["The gradients are for atoms at rest. Vzz is the tensor's principal value of largest size. A coupling is the size of eQVzz/h, for the isotope's tabulated quadrupole moment Q (Stone, IAEA, INDC(NDS)-0833, 2021). A site's number counts its element's sites in the structure's order.", "Spin–orbit coupling is left out, which can move the gradients at and beside Tl. In our tests it moved some heavy elements' by next to nothing, and Bi's in Bi₂Se₃ by over half.", "We haven't compared a gradient at Tl1, Tl2 and Ac with measurement, so the known error doesn't cover it.", "The remaining notes are on the crystal's structure and ground state.", "The gap in r²SCAN+rVV10 is typically 20 to 30% too narrow, by our tests."], "values": {"sites": {"Tl1": {"Vzz_1e21_V_per_m2": -4.61, "asymmetry": 0.25}, "Tl2": {"Vzz_1e21_V_per_m2": -4.05, "asymmetry": 0.29}, "La": {"Vzz_1e21_V_per_m2": 3.24, "asymmetry": 0.09, "Vzz_axis": "at 58° to its shortest bond (to Se)", "isotope": "139La", "quadrupole_coupling_size_MHz": 16.1, "highest_NQR_line_MHz": 3.46}, "Ac": {"Vzz_1e21_V_per_m2": 10.6, "asymmetry": 0.13}, "Se1": {"Vzz_1e21_V_per_m2": 2.09, "asymmetry": 0.02}, "Se2": {"Vzz_1e21_V_per_m2": 2.19, "asymmetry": 0.06}}}, "structure": {"cell": {"a": 7.69, "b": 13.313, "c": 8.014, "beta": 108.64}, "sites": [["Tl", "2a", 0, 0, 0], ["Tl", "4g", 0, 0.3343, 0], ["La", "4h", 0, 0.1667, 0.5], ["Ac", "2d", 0, 0.5, 0.5], ["Se", "4i", 0.2306, 0, 0.7157], ["Se", "8j", 0.2432, 0.3294, 0.7178]], "relaxed_in": "r²SCAN+rVV10", "starting_structure": "a calculated one from the Alexandria database"}, "ground_state": {"method": "r²SCAN+rVV10", "program": "dft", "energy_above_hull_meV_per_atom": 12, "magnetic_order": "none"}, "run_times": {"this_property": ["r²SCAN+rVV10 single point with electric field gradients (12 atoms, 96 k-points): 21 s on 16 vCPUs (Intel Xeon)."]}}